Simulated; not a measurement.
{"formula": "Ba2CuSi2O7", "space_group": "P-42_1m", "property": "Bader charges", "method": {"name": "r²SCAN, with Bader's analysis of the density", "program": "our DFT code", "known_error": "In our tests on over 100 crystals, our DFT code's and VASP's mean charges of an element differed by 0.01 e in the median, and by about 0.3 e at most, in perchlorates, where our DFT code's match a calculation with all the electrons."}, "notes": ["Sites are numbered by element in the order of the structure's list, and are given only where an element's atoms differ by 0.05 e or more.", "A Bader charge is not an oxidation state: in a salt it's usually smaller, and in an alloy it also counts how the atoms share the space.", "Our own script averages the atoms' charges, and gives any maximum of the density on a bond between two like atoms of a non-metal or metalloid to those atoms.", "The remaining notes are on the crystal's structure and ground state.", "r²SCAN can choose the wrong magnetic order, or give one to a crystal that really has none."], "caution": "The crystal's structure or ground state is in some doubt; see the notes after the results.", "values": {"mean_charges_e": {"Ba": 1.65, "Cu": 1.22, "Si": 3.3, "O": -1.59}, "charges_of_unlike_sites_e": {"O1": -1.7, "O2": -1.62, "O3": -1.54}, "mean_basin_volumes_Å3": {"Ba": 24.7, "Cu": 12.4, "Si": 2.9, "O": 16.3}}, "structure": {"cell": {"a": 8.33, "c": 5.282}, "sites": [["Ba", "4e", 0.1671, 0.6671, 0.4916], ["Cu", "2a", 0, 0, 0], ["Si", "4e", 0.3658, 0.8658, 0.0235], ["O", "2c", 0, 0.5, 0.8718], ["O", "4e", 0.3662, 0.8662, 0.7202], ["O", "8f", 0.0789, 0.1974, 0.8459]], "relaxed_in": "r²SCAN", "starting_structure": "a measured one from the Crystallography Open Database"}, "ground_state": {"method": "r²SCAN", "program": "our DFT code", "energy_above_hull_meV_per_atom": 25, "magnetic_order": "antiferromagnetic"}, "notes_on_the_results": {"notes": ["The remaining notes are on the crystal's structure and ground state.", "Without a U, the gap in r²SCAN of a compound with moments on an open d shell can be several times too narrow."]}, "run_times": {"this_property": ["Our DFT code, r²SCAN single point with Bader charges (24 atoms, 175 k-points, spin-polarised): 56 s on 16 vCPUs (AMD EPYC)."]}}